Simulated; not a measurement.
{"stack_from_the_bottom_up": "W(001) | about 7.5 N atoms per nm² | W(001)", "subject": "The electrical resistance and the adhesion of a join that holds foreign atoms, such as an etch, a precursor or the air leaves, as at the floor of a via in a chip's wiring.", "series": ["Conductors on both sides of about 7.5 N atoms per nm² (what changes is the conductor)", "About 7.5 foreign atoms per nm² between two crystals of W(001) (what changes is their element)"], "method": {"structure": "Plane-wave PAW r²SCAN in our DFT code, at 0 K, with a smooth cutoff centred on 510 eV and no spin–orbit coupling. The slab has 88 atoms and 60 Å², with vacuum beyond it and a dipole correction. Its crystals share one plane lattice, at which each bulk was relaxed along the normal. Each lead's outer planes keep that bulk's spacing, and the upper ones move as one block. The rest was relaxed with 12 k-points in the plane and 0.2 eV of Gaussian smearing, without spin.", "search": "The learned potentials PET-MAD-XS and PET-MAD proposed forms, in 1,305 relaxations and short anneals. Those varied each crystal's translation and twin, the foreign atoms' places, and the number of each lead's atoms at its face (by whole formula units), which come from or go to its bulk. 2 of 4 independent searches ended within 0.01 J/m² of PET-MAD's lowest. r²SCAN relaxed 13 forms, and the lowest that kept both leads' crystals whole is given, whose start PET-MAD had put 0.05 J/m² over its own. The faces, their orientation and the repeat were chosen, and the foreign atoms were kept at the join and from forming a gas's molecules, so their loss wasn't tried.", "resistance": "Landauer transmission at zero bias between two semi-infinite perfect crystals, from plane-wave PAW DFT in our DFT code, in r²SCAN, PBEsol, LAK (the meta-GGA of Lebeda, Aschebrock and Kümmel) and PBEsol+SOC (with spin–orbit coupling), all on one structure. The junction's potential comes from a slab of 160 atoms, with about 15 Å or more of each crystal, k-points that span 38 Å or more, a Gaussian smearing of 0.1 eV and no search for lower electronic states. Each crystal's potential comes from a bulk run of its own. The plane waves fade out smoothly around 510 eV in r²SCAN, 480 eV in PBEsol, 570 eV in LAK and 480 eV in PBEsol+SOC. The conductance per area, G, is averaged over the electrons' energies at 300 K, with the atoms at rest, and is summed over 86 inequivalent k-points in r²SCAN, on a fixed mesh of 14×12. With G₁ and G₂ the perfect crystals' ballistic conductances, the specific resistance is 1/G − (1/G₁ + 1/G₂)/2, a formula that takes the arriving electrons' directions to be randomised. 1 fΩ m² is 10⁻¹⁵ Ω m².", "adhesion": "The work of separation is the least that was found for a cut at the join, with the foreign atoms free to take any place on either face, so a fast crack may need more. The leads' atoms only relax after each such move, though that can rebuild a face. None comes from or goes to the bulk on parting, so the faces keep any vacancies of the join. The potentials relaxed 982 partings, and r²SCAN their best 6. Those came from two independent searches, whose works differed by 0.06 J/m² (1.4%). They tried other places for the foreign atoms only in cuts that ran among them or within about a plane of the nearest, though then from any depth, and only relaxed the other cuts. Each half keeps the stack's plane lattice, and was shaken and relaxed by r²SCAN, with no other search for reconstructions. The energies are single points with 30 k-points and 0.15 eV of smearing, extrapolated to none, each with a search for lower electronic states, which tries other magnetic orders in r²SCAN only. PBEsol and RPBE use r²SCAN's structures, scaled evenly to their own mean volume of the two leads."}, "checks_and_errors": {"resistance": "This method missed its lab check. On sharp joins of 27 pairs of elemental metals, the main method differed from the resistances measured in cold, mostly sputtered multilayers by a factor of 1.8 on average, with 16 too high, and several off by over threefold. A magnet counted by a quarter of the sum of its two spins' resistances. Without the 4 pairs that mix most in those samples the mean factor was 1.6. Where two pairs' measurements differ by over 75%, it ordered them rightly 83% of the time. Through a layer of h-BN it was many orders of magnitude under the one measurement, whose transferred sheet may not have been in clean contact. We found no usable measurement for a conducting liner, a residue or a compound's join. As a second code, SIESTA with TBtrans repeated 88 of our smaller junctions in PBEsol, on the same structures and by the same formula. Of those, 53 had a liner or residue, and 81 were drawn at random. It gave no result on 2 more. It hadn't finished 2 more. Our DFT code's whole resistance differed from SIESTA's by a median 1.9%, and by at most 17%.", "adhesion": "Works of adhesion missed our lab check, on 12 similar pairs, nearly all with Cu. Clean cells at 0 K differed from the measurements, most of which were made hot, by 99% of their size on average (10 too high).", "our_tests_of_these_stacks": "In 12 stacks, longer leads with refined k-points moved the resistance by under 4%, but by 9% through graphene. In eight, denser k-points moved the work by under 1%. The structure is far less sure. Nearly tied forms have differed twofold in resistance. In ten such joins a repeat of 1.6 to 2 times the area, with nearly the same amount, changed the resistance by a median 11% and by up to 33%. It changed the work by a median 11% and by up to 43%, except that the weakest join's doubled. Those changes include any misses of the searches. In 12 drawn at random, a search of twice the effort from another seed ended over 0.01 J/m² lower twice and higher twice, by up to 0.09 J/m² (about 4% of a typical work). ", "limits": "A join with foreign atoms is in the lowest form that was found with the conductors' faces free to rearrange, and not as a process would leave it. Leads of one conductor are aligned or twinned, so their clean join has no ordinary grain boundary and little or no resistance, whereas two conductors' has its own. The repeat is too small for wide islands. Semilocal functionals can make an oxide or a halide conduct too well."}, "layers_in_r²SCAN": {"lower W": {"crystal": "bcc", "surface_cells": 6, "principal_strains_in_the_plane_percent": [0.0, 0.0], "strain_along_the_normal_percent": 0.0}, "N": {"atoms": {"N": 5}, "atoms_per_nm2": 8.3, "range_of_their_heights_A": 3.15}, "upper W": {"crystal": "bcc", "surface_cells": 6, "principal_strains_in_the_plane_percent": [0.0, 0.0], "strain_along_the_normal_percent": 0.0, "least_angle_between_its_closest_rows_and_those_of_the_crystal_below_deg": 0}, "the_conductor's_atoms_at_the_join_beyond_two_perfect_faces": -1}, "resistance": {"by_method": {"r²SCAN": {"specific_resistance_fOhm_m2": 1.23, "conductance_per_fOhm_m2": 0.4234, "perfect_crystal's_ballistic_conductance_per_fOhm_m2": 0.886, "percent_of_channels_reflected": 52.2, "change_in_the_resistance_on_every_other_k_point_percent": -1.9}, "PBEsol": {"specific_resistance_fOhm_m2": 1.15, "conductance_per_fOhm_m2": 0.4557, "perfect_crystal's_ballistic_conductance_per_fOhm_m2": 0.958, "percent_of_channels_reflected": 52.4, "change_in_the_resistance_on_every_other_k_point_percent": -3.8}, "LAK": {"specific_resistance_fOhm_m2": 1.3, "conductance_per_fOhm_m2": 0.386, "perfect_crystal's_ballistic_conductance_per_fOhm_m2": 0.775, "percent_of_channels_reflected": 50.2, "change_in_the_resistance_on_every_other_k_point_percent": 0.1}, "PBEsol+SOC": {"specific_resistance_fOhm_m2": 1.4, "conductance_per_fOhm_m2": 0.3814, "perfect_crystal's_ballistic_conductance_per_fOhm_m2": 0.819, "percent_of_channels_reflected": 53.5, "change_in_the_resistance_on_every_other_k_point_percent": 0.5}}, "range_across_methods_as_percent_of_their_mean": 19.7, "what_it_adds_to_a_via_of_10_by_10_nm_in_r²SCAN_ohm": 12.3}, "adhesion": {"the weakest cut": {"work_of_separation_J_m2": {"r²SCAN": 4.74, "PBEsol": 4.95, "RPBE": 3.99}, "N_atoms_on_each_half": {"lower": 2, "upper": 3}, "outer_layers_of_each_relaxed_half_ending_at_its_face": {"lower": "6 W / 6 W / 6 W / 2 N", "upper": "6 W / 6 W / 5 W + 3 N"}, "work_functions_of_the_parted_faces_in_r²SCAN_eV": {"lower half": 3.72, "upper half": 3.86}}}, "other_low_forms": [{"r²SCAN_energy_over_the_given_form_J_m2": 0.044, "r²SCAN_specific_resistance_fOhm_m2": 1.83}], "with_copper_for_comparison": {"Cu(111) | about 7.5 N atoms per nm² | Cu(111)": {"specific_resistance_fOhm_m2": {"r²SCAN": 1.45, "PBEsol": 1.42, "LAK": 1.49}, "work_of_separation_J_m2": {"r²SCAN": 2.31, "PBEsol": 2.48, "RPBE": 1.54}, "notes": ["On parting, 9 Cu of the leads moved by over 1 Å (up to 2.1), and the work includes whatever that rebuilding gains."]}}, "bonds_and_charges_in_r²SCAN": {"N": {"its_atoms": {"N": {"atoms": 5, "mean_bader_charge_e": -1.51, "mean_hirshfeld_moment_muB": 0.0}}, "their_neighbours": {"N-N": {"shortest_A": 2.82}, "N-W": {"shortest_A": 1.91, "within_2.59_A": {"for_each_atom": 5.0, "mean_A": 2.13}}}, "the_leads'_atoms_within_its_range_of_heights": {"W": {"atoms": 5, "mean_bader_charge_e": 0.45, "mean_hirshfeld_moment_muB": 0.0}}, "the_leads'_atoms_that_it_touches_beyond_that_range": {"W": {"atoms": 10, "mean_bader_charge_e": 0.5, "mean_hirshfeld_moment_muB": 0.0}}}, "the leads' deeper relaxed planes": {"lower W": {"W": {"atoms": 17, "mean_bader_charge_e": 0.01, "mean_hirshfeld_moment_muB": 0.0}}, "upper W": {"W": {"atoms": 13, "mean_bader_charge_e": 0.01, "mean_hirshfeld_moment_muB": -0.01}}}, "net_bader_charge_e_per_nm2": {"N": -12.5}}, "notes": ["From the bottom up, the repeat's layers of atoms around the N are 6 W / 6 W / 6 W + 1 N / 5 W + 3 N / 6 W + 1 N / 6 W / 6 W, with 1.6, 1.6, 1.8, 1.8, 1.6 and 1.6 Å between their mean heights. The plane there that the fewest bonds between the leads' atoms cross has 64% as many as in the lower crystal, counting a bond as fading from 2.83 to 3.16 Å.", "r²SCAN found moments of up to 0.8 μB in the stack, 0.9 μB in the lower half and 0.9 μB in the upper half, counting the slab's far faces. The other methods' single points lost them, so those moments may be an artefact of r²SCAN."], "structure": {"about": "The relaxed slab. Its first 18 atoms and its next 18 are perfect crystal, which the lower and the upper lead continue.", "cell_A": [[7.0861, 0.0, 0.0], [2.8344, 8.5033, 0.0], [0.0, 0.0, 35.0]], "atoms_A": [["W", 3.543, 3.543, 9.669], ["W", 6.377, 4.96, 9.669], ["W", 2.126, 6.377, 9.669], ["W", 4.96, 7.795, 9.669], ["W", 4.96, 0.709, 9.669], ["W", 0.709, 2.126, 9.669], ["W", 1.417, 4.252, 8.084], ["W", 4.252, 5.669, 8.084], ["W", 7.086, 7.086, 8.084], ["W", 0.0, 0.0, 8.084], ["W", 2.834, 1.417, 8.084], ["W", 5.669, 2.834, 8.084], ["W", 6.377, 4.96, 6.5], ["W", 2.126, 6.377, 6.5], ["W", 4.96, 7.795, 6.5], ["W", 4.96, 0.709, 6.5], ["W", 0.709, 2.126, 6.5], ["W", 3.543, 3.543, 6.5], ["W", 7.091, 7.086, 24.379], ["W", 0.005, 0.0, 24.379], ["W", 2.839, 1.417, 24.379], ["W", 5.673, 2.835, 24.379], ["W", 1.422, 4.252, 24.379], ["W", 4.256, 5.669, 24.379], ["W", 2.13, 6.378, 25.964], ["W", 4.965, 7.795, 25.964], ["W", 4.965, 0.709, 25.964], ["W", 0.713, 2.126, 25.964], ["W", 3.548, 3.543, 25.964], ["W", 6.382, 4.96, 25.964], ["W", 4.256, 5.669, 27.548], ["W", 7.091, 7.086, 27.548], ["W", 0.005, 0.0, 27.548], ["W", 2.839, 1.417, 27.548], ["W", 5.673, 2.835, 27.548], ["W", 1.422, 4.252, 27.548], ["W", 7.761, 2.123, 16.103], ["W", 3.508, 3.567, 16.143], ["W", 6.398, 5.049, 15.906], ["W", 9.113, 6.408, 16.172], ["W", 5.052, 7.762, 15.877], ["W", 2.829, 1.433, 14.472], ["W", 5.655, 2.84, 14.492], ["W", 1.427, 4.252, 14.482], ["W", 4.225, 5.669, 14.467], ["W", 7.109, 7.076, 14.181], ["W", 2.85, 8.489, 14.447], ["W", 7.789, 2.131, 12.867], ["W", 3.54, 3.542, 12.867], ["W", 6.367, 4.934, 12.803], ["W", 2.149, 6.365, 12.824], ["W", 4.944, 7.805, 12.795], ["W", 4.969, 0.736, 12.808], ["W", 5.669, 2.833, 11.258], ["W", 1.419, 4.245, 11.261], ["W", 4.254, 5.659, 11.254], ["W", 7.086, 7.088, 11.21], ["W", 0.0, 0.006, 11.249], ["W", 2.832, 1.429, 11.263], ["W", 2.745, 1.513, 17.814], ["W", 5.718, 2.799, 17.815], ["W", 8.449, 4.235, 17.815], ["W", 4.13, 5.667, 17.816], ["W", 4.946, 0.617, 15.929], ["W", 2.936, 8.489, 17.815], ["W", 4.949, 0.623, 19.699], ["W", 7.763, 2.124, 19.526], ["W", 3.511, 3.565, 19.481], ["W", 6.4, 5.042, 19.724], ["W", 9.118, 6.407, 19.454], ["W", 5.057, 7.76, 19.753], ["W", 2.852, 8.491, 21.184], ["W", 2.832, 1.432, 21.166], ["W", 5.657, 2.84, 21.149], ["W", 1.427, 4.252, 21.155], ["W", 4.229, 5.667, 21.167], ["W", 7.113, 7.077, 21.439], ["W", 4.946, 7.805, 22.829], ["W", 4.974, 0.735, 22.819], ["W", 0.709, 2.132, 22.764], ["W", 3.543, 3.539, 22.765], ["W", 6.37, 4.933, 22.824], ["W", 2.152, 6.363, 22.796], ["N", 6.233, 4.881, 17.815], ["N", 4.859, 7.814, 17.815], ["N", 4.754, 0.87, 17.813], ["N", 7.082, 7.089, 19.388], ["N", 7.079, 7.09, 16.234]]}, "run_times": ["r²SCAN relaxation of a bulk crystal, in our DFT code (1 atoms): 7 s on 16 vCPUs (AMD EPYC).", "r²SCAN relaxation of the bulk crystals on their common plane lattice, in our DFT code (1 atoms): 16 s on 16 vCPUs (Intel Xeon 6975P-C).", "search for the stack's forms with the learned potentials PET-MAD-XS and PET-MAD, 4 runs (88 to 89 atoms): 1,223 to 2,206 s each on 16 vCPUs (AMD EPYC).", "r²SCAN relaxation of the stack, in our DFT code, 13 runs (87 to 89 atoms): 428 to 1,886 s each on 16 vCPUs (AMD EPYC, Intel Xeon).", "r²SCAN single point of a strained bulk crystal, in our DFT code (1 atoms): 26 s on 16 vCPUs (Intel Xeon).", "r²SCAN single point, in our DFT code, 4 runs (44 to 88 atoms): 1,799 to 23,293 s each on 16 vCPUs (AMD EPYC, Intel Xeon).", "search for the weakest cut with the learned potentials PET-MAD-XS and PET-MAD, 2 runs (88 atoms): 248 to 321 s each on 16 vCPUs (AMD EPYC, Intel Xeon).", "r²SCAN relaxation of one of the parted halves, in our DFT code, 12 runs (37 to 51 atoms): 92 to 722 s each on 16 vCPUs (AMD EPYC, Intel Xeon).", "PBEsol relaxation of a bulk crystal, in our DFT code (1 atoms): 13 s on 16 vCPUs (Intel Xeon).", "PBEsol single point, in our DFT code, 2 runs (44 atoms): 195 to 221 s each on 16 vCPUs (AMD EPYC, Intel Xeon 6975P-C).", "RPBE relaxation of a bulk crystal, in our DFT code (1 atoms): 6 s on 16 vCPUs (AMD EPYC).", "RPBE single point, in our DFT code, 2 runs (44 atoms): 206 to 224 s each on 16 vCPUs (AMD EPYC).", "PBEsol single point, in our DFT code (88 atoms): 25 s on one H100.", "RPBE single point, in our DFT code (88 atoms): 25 s on one H100.", "r²SCAN transmission in our DFT code, 2 runs (160 atoms): 72 to 81 s each on one H100.", "PBEsol transmission in our DFT code (160 atoms): 74 s on one H100.", "LAK transmission in our DFT code (160 atoms): 81 s on one H100.", "PBEsol+SOC transmission in our DFT code (160 atoms): 320 s on one H100."]}